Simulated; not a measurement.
{"formula": "WO3", "space_group": "P2_1/c", "property": "point defect", "of": {"defect": "O vacancy", "site": ["O", "4e", 0.2238, 0.0355, 0.5055]}, "method": {"name": "HSE06 supercell at one k-point, with the atoms relaxed from where r²SCAN left them after a search in PBEsol, and corrected for its size, with r²SCAN's changes of energy in a larger supercell of 128 atoms", "program": "VASP 6.6.1, with our DFT code for the band gap and the permittivities, and pydefect 0.10.1 for the correction", "known_error": "Seven anion vacancies' levels were 0.5 eV from measured ones on average; those tests had no larger supercell and no relaxation in the hybrid."}, "notes": ["An element's sites are numbered in the order in which the structure lists them.", "In such a compound of W, HSE06's gap may be too wide as well as too narrow, and the levels' depths err with it.", "The remaining notes are on the crystal's structure and ground state.", "The gap in r²SCAN is typically 20 to 30% too narrow, by our tests."], "caution": "Some of these results are doubtful; see the notes after them.", "values": {"host_band_gap_eV": 2.9, "stable_charges": [2, 1, 0], "further_charges_may_be_stable": true, "transition_levels": [{"charges": "+2/+1", "above_valence_band_eV": null, "below_conduction_band_eV": null}, {"charges": "+1/0", "above_valence_band_eV": null, "below_conduction_band_eV": null}]}, "structure": {"cell": {"a": 7.341, "b": 7.554, "c": 10.603, "beta": 133.12}, "sites": [["W", "4e", 0.0331, 0.0301, 0.2807], ["W", "4e", 0.4688, 0.5255, 0.7168], ["O", "4e", 0.0229, 0.2406, 0.7353], ["O", "4e", 0.2134, 0.0106, 0.9951], ["O", "4e", 0.2238, 0.0355, 0.5055], ["O", "4e", 0.2787, 0.5339, 0.2787], ["O", "4e", 0.2801, 0.5336, 0.7807], ["O", "4e", 0.5026, 0.7405, 0.2206]], "relaxed_in": "r²SCAN", "starting_structure": "a measured one from the Crystallography Open Database"}, "ground_state": {"method": "r²SCAN", "program": "our DFT code", "energy_above_hull_meV_per_atom": 0, "magnetic_order": "none"}, "notes_on_the_results": {"notes": ["Charges from +2 to 0 were calculated, in a supercell of 64 atoms whose images lie 10.5 Å apart. There, at one mean-value k-point, away from Γ, VASP relaxed 19 defect structures with PBEsol, and then, with r²SCAN, the best at each charge that the defect held. A relaxation stops, often at its first step in the second functional, once it is predicted to gain under 4 meV more in the first or 8 meV in the second, and that gain is counted. One that runs out of steps may have up to 50 meV left. The size correction (after Kumagai and Oba) uses a static permittivity of 11 to over 200 by axis. Each of three sites of O had its own search through the charges. The numbers here are for the site O3, on which the defect costs least in r²SCAN, to within 0.1 eV, in mid-gap. Of the six sites that O has, only three were calculated.", "VASP then relaxed the perfect cell and two of the defect's structures in HSE06, on the same lattice. The perfect cell's atoms moved by up to 0.07 Å, which gained 0.17 eV, and the defect's structures were given the same moves beforehand. The valence-band top is the perfect cell's highest level, moved by r²SCAN's step from its k-point to the true top, and the gap of 2.9 eV is HSE06's by our DFT code. These values leave out spin–orbit coupling, which narrows the ground state's gap by 0.08 eV.", "A carrier is widely spread in the hybrid. In so small a cell its exchange with itself and the size correction then make its level too deep, so that isn't settled.", "With r²SCAN, VASP also relaxed the states that are stable or nearly so in a larger supercell, of 128 atoms whose images lie 13.0 Å apart, and corrected them likewise. That changed their energies by +0.17 eV at +2. HSE06 wasn't run in that cell, and its energies at those charges are given the same changes.", "As the Fermi level rises through the gap, the defect's charge goes from +2 to +1, then 0. (+2/+1) isn't settled, and came out 2.80 eV above the valence-band top and 0.11 eV below the conduction-band bottom. (+1/0) isn't settled: at a charge of 0, a further electron may well be held like the one before it, but this method can't show by how much. It isn't known whether the defect can turn negative.", "Counting from the valence-band top, the study from r²SCAN's energies, in the same gap, has (+2/+1) shallow, about 0.017 eV from the conduction-band bottom by a hydrogen-like model; (+1/0) shallow, under 0.01 eV from the conduction-band bottom by a hydrogen-like model.", "At a charge of +2, its nearest W (at first 1.75 Å away) moves about 0.6 Å outwards. At a charge of +1, with one unpaired electron and 51% of the atoms' spin on two W, its nearest W (at first 1.75 Å away) moves about 0.6 Å outwards.", "The defect's own relaxation in HSE06 gained 0.03 eV at +2 and 0.15 eV at +1. At a charge of +1 a carrier has a wide orbital, which in so small a cell gains up to 0.15 eV too much by exchange with itself, so it may be bound that much less.", "The levels on the other sites are only for information, and are from r²SCAN's energies in the first supercell, counted from HSE06's valence-band top. On O1 it costs 0.26 eV more in mid-gap, and has (+2/+1) at 2.74 eV; (+1/0) not settled. On O5 it costs 0.94 eV more in mid-gap, and has (+2/+1) shallow, about 0.017 eV from the conduction-band bottom by a hydrogen-like model; (+1/0) shallow, under 0.01 eV from the conduction-band bottom by a hydrogen-like model. So a lower state on another site may have been missed."]}, "run_times": {"this_property": ["Our DFT code, HSE06 single point with band energies (32 atoms, 3×3×3 k-mesh, bands at 6 k-points): 4.5 min on 16 vCPUs (AMD EPYC).", "Our DFT code, r²SCAN single point with band energies (32 atoms, 54 k-points, bands at 4 k-points): 7 s on 16 vCPUs (AMD EPYC).", "Our DFT code, r²SCAN DFPT Γ-point phonons, permittivity and Born charges with their ground state (32 atoms, 36 k-points, 36-point k-mesh for the density and further k-points of its own for the field's response): 10 s on one H100 GPU.", "Our DFT code, r²SCAN DFPT Γ-point phonons with their ground state (32 atoms, 128 k-points): 2.9 min on 16 vCPUs (AMD EPYC).", "pydefect, finite-size charge corrections, 25 runs: 2 to 4 s each on 4 vCPUs (AMD EPYC), summing to 67 s.", "Its runs, timed or not, include those on the perfect crystal, and the semilocal search for the defect's structures."]}}